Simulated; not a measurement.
{"formula": "Ba8PtGa2", "space_group": "C2/m", "property": "electric field gradients and quadrupole couplings", "method": {"name": "r²SCAN+rVV10", "program": "dft", "known_error": "These runs use the DFT code's usual PAW data, as the ground state did."}, "notes": ["The gradients are for atoms at rest. Vzz is the tensor's principal value of largest size. A coupling is the size of eQVzz/h, for the isotope's tabulated quadrupole moment Q (Stone, IAEA, INDC(NDS)-0833, 2021). A site's number counts its element's sites in the structure's order.", "Spin–orbit coupling is left out, which can move the gradients at and beside Pt. In our tests it moved some heavy elements' by next to nothing, and Bi's in Bi₂Se₃ by over half.", "We haven't compared a gradient at Pt with measurement, so the known error doesn't cover it.", "The remaining notes are on the crystal's structure and ground state.", "r²SCAN+rVV10 can give a metal moments that are too large, or that the real one lacks, and can choose the wrong order."], "caution": "Some of these results are doubtful; see the notes after them.", "structure": {"cell": {"a": 25.894, "b": 4.523, "c": 9.093, "beta": 91.11}, "sites": [["Ba", "4i", 0.1173, 0, 0.5176], ["Ba", "4i", 0.12, 0, 0.9938], ["Ba", "4i", 0.2507, 0, 0.2592], ["Ba", "4i", 0.4874, 0, 0.7674], ["Pt", "2a", 0, 0, 0], ["Ga", "4i", 0.3472, 0, 0.7361]], "relaxed_in": "r²SCAN+rVV10", "starting_structure": "a calculated one from the Alexandria database"}, "values": {"sites": {"Ba1": {"Vzz_1e21_V_per_m2": 6.99, "asymmetry": 0.08, "isotope": "137Ba", "quadrupole_coupling_size_MHz": 39.9, "highest_NQR_line_MHz": 20.0}, "Ba2": {"Vzz_1e21_V_per_m2": 3.82, "asymmetry": 0.38, "isotope": "137Ba", "quadrupole_coupling_size_MHz": 21.8, "highest_NQR_line_MHz": 11.2}, "Ba3": {"Vzz_1e21_V_per_m2": 5.94, "asymmetry": 0.82, "isotope": "137Ba", "quadrupole_coupling_size_MHz": 33.9, "highest_NQR_line_MHz": 18.7}, "Ba4": {"Vzz_1e21_V_per_m2": 1.45, "asymmetry": 0.63, "isotope": "137Ba", "quadrupole_coupling_size_MHz": 8.28, "highest_NQR_line_MHz": 4.41}, "Pt": {"Vzz_1e21_V_per_m2": -8.4, "asymmetry": 0.31, "Vzz_axis": "at 50° to its shortest bond (to Ba)"}, "Ga": {"Vzz_1e21_V_per_m2": 2.3, "asymmetry": 0.45, "isotope": "69Ga", "quadrupole_coupling_size_MHz": 9.51, "highest_NQR_line_MHz": 4.91}}}, "ground_state": {"method": "r²SCAN+rVV10", "program": "dft", "energy_above_hull_meV_per_atom": 42, "magnetic_order": "ferrimagnetic", "kind_of_order_is_decided_in_this_method": false}, "notes_on_the_results": {"notes": ["The gradient at Pt is what is left of large parts that cancel.", "At Ba1, Ba2, Ba3, Ba4 and Ga, a coarser mesh of k-points may change the gradient by up to a quarter, or by 0.04 × 10²¹ V/m² where it is small.", "The gradients are those of the magnetic state, whose order, uneven filling of the orbitals or slight distortion can give a site a gradient or an asymmetry that the structure's symmetry forbids. Where it makes a site's atoms differ, the largest is given. Vzz runs from +6.69 to +6.99 at Ba1, from +2.89 to +3.82 at Ba2 and from −1.44 to +2.30 at Ga. An NQR line leaves out the hyperfine field of that order, which would split it.", "Where the asymmetry is near 1, Vzz's sign and axis say little.", "The remaining notes are on the crystal's structure and ground state.", "The magnetic order is undecided, since a rougher run with opposed spins, which are slight within the atomic spheres, ended near or below parallel spins and wasn't followed up.", "In its magnetic order, a distortion shifts atoms by up to 0.02 Å, which is averaged out in the structure that is given."]}, "run_times": {"this_property": ["r²SCAN+rVV10 single point with electric field gradients (11 atoms, 360 k-points, spin-polarised): 12 min on 16 vCPUs (Intel Xeon).", "r²SCAN+rVV10 single point with electric field gradients on a coarser k-mesh as a check (11 atoms, 225 k-points, spin-polarised): 5.9 min on 16 vCPUs (Intel Xeon).", "Together these used 4.8 vCPU-hours."]}}